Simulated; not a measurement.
{"material": "amorphous SiO₂/largely crystalline HfO₂ with an oxide layer of 75% V and 25% Tc", "family": "dipole layers between amorphous silica and largely crystalline hafnia", "design": {"dopant": "Tc", "codopant": "V", "share": 75}, "added_cations_1e14_per_cm2": {"Tc": 1.81, "V": 5.44}, "method": "Learned potentials made this structure. NEP89 quenched the two films, and PET-MAD relaxed them, and then, with every mass set to 25 u, melted the middle of the stack at 5000 K, held it at 3200 K for 4.5 ps, cooled it to 1400 K in 9 ps and then to 100 K, and relaxed it. r²SCAN at 500 eV (PAW, Γ point, dipole correction) then relaxed it for up to 12 steps, towards 0.12 eV/Å. Atoms tagged 0 stayed where the potentials put them, and those tagged 2 moved as one body. The undoped stacks' and crystalline oxides' values were calculated beforehand in the DFT code, with the same PAW files. A threshold shift is the vacuum step of a blank, which is the same stack with a layer of HfO₂, less this stack's. In trials with Tc alone, no chain of bonds joined the silica to the hafnia in 8 of 11 cells. The shift of such a cell is that of two separate faces with the oxide between them, and not of a bonded gate stack.", "check_against_measurements": "This method missed its check: for six elements, differences between mean shifts were 0.32 V off, where 0.25 was allowed and predicting no change gives 0.44. That supports a large change's direction, and not its size. The other quantities are unchecked. No measured shift was compared for Tc. No measured shift was compared for V.", "limits": "There is no silicon channel, gate metal or fixed charge, and the layer was put at the interface by hand. The potentials have no explicit long-range electrostatics. PET-MAD's energies favour large dipoles more than r²SCAN's do, so it probably exaggerates differences between layers. The slab's free faces can set its gap. The melt's height is fixed by an assumed volume for each oxide, which the added thickness mostly repeats.", "note": "This is one small glass. Its step scatters from glass to glass by 0.6 to 1.2 V, depending on the layer, so only the mean of many is a prediction. A state's shares are as the DFT code divides it among the atoms, and another division would give other shares.", "zero_of_the_shifts": "The blank only adds HfO₂ to HfO₂, which should shift nothing, yet its vacuum step lies 0.26 ± 0.05 V from that of the stack with no layer, for an unknown cause. So the zero of these shifts is unsure by about that much, and those from the blank were mostly more negative than the measured ones. This layer's mean shift is negative from the blank and positive from the stack with no layer, so the calculation doesn't show which way it moves a threshold.", "r2SCAN": {"vacuum_step_hafnia_less_silica_eV": -1.466, "slab_gap_eV": 1.723, "highest_filled_state_shares": {"Si": 0.0, "O": 0.95, "Hf": 0.05, "V": 0.0, "Tc": 0.0}, "lowest_empty_state_shares": {"Si": 0.0, "O": 0.4, "Hf": 0.02, "V": 0.25, "Tc": 0.33}, "threshold_shift_V": -0.466, "largest_force_left_eV_per_angstrom": 0.108, "dopants": {"Tc": {"effective_coordination_number": 3.91, "oxygen_bond_angstrom": 1.734, "share_of_its_oxygens_on_Si": 0.0, "share_of_its_oxygens_on_Hf": 0.75}, "V": {"effective_coordination_number": 3.71, "oxygen_bond_angstrom": 1.71, "share_of_its_oxygens_on_Si": 0.1, "share_of_its_oxygens_on_Hf": 0.5}}, "Si_O_Si_bridges": 47, "oxygens_on_one_Si": 2, "O_O_bonds": 0}, "structure_from_the_learned_potentials": {"cell_angstrom": [10.5, 10.5, 31.0], "elements": "Si O O O O Si Si O O O Si O Si O O Si Si O Si Si O O O O O O O Si O O Si O O O O O O O Si O Si Si O O Si O Si O O O O Si O O O O Si O O O Si O O Si O O Si O O Si Si Si O Hf Hf O O O O O O O O Hf O Hf O O O O O Hf O Hf O Hf O O O O O Hf Hf O O Hf Hf O O O O O Hf Hf O O O O Hf Hf O O O O Hf Hf O O O O Hf Hf O O Hf Hf O Hf Hf O O O Hf O V O O V O O O O O O O O V V O Tc O O O O V O O O V O O O Tc O", "tags": "000001011011011100101010101100101100001101100101011011011110000110100100221222121111112221212121122121112212111222111122122112111222222112212211111111111111111111111111111111", "positions_angstrom": [[2.89, 8.423, 6.026], [7.888, 6.806, 6.375], [8.286, 2.009, 7.353], [9.665, 8.575, 5.879], [4.387, 8.602, 5.451], [9.113, 1.811, 13.003], [6.776, 9.222, 8.908], [4.147, 3.25, 10.091], [0.168, 4.921, 12.844], [8.072, 8.752, 8.044], [0.156, 9.483, 12.332], [0.369, 5.961, 10.44], [1.938, 3.24, 7.094], [7.368, 10.46, 9.812], [8.36, 6.077, 13.113], [9.284, 5.865, 10.095], [1.843, 8.073, 8.568], [3.144, 2.26, 6.614], [8.277, 7.471, 12.276], [1.388, 6.0, 6.568], [6.327, 2.119, 10.763], [4.971, 0.527, 5.861], [1.584, 8.78, 12.536], [1.742, 9.541, 5.669], [8.75, 4.619, 10.973], [8.966, 5.626, 8.563], [8.566, 7.196, 10.689], [9.059, 4.705, 12.575], [0.643, 9.047, 8.026], [0.4, 2.81, 6.789], [0.304, 1.17, 10.42], [2.182, 4.626, 6.331], [4.152, 8.174, 11.922], [3.129, 0.979, 16.858], [7.006, 9.18, 5.616], [5.868, 2.868, 6.306], [1.496, 6.551, 8.1], [10.315, 5.756, 6.271], [2.599, 7.891, 11.65], [6.015, 8.273, 9.997], [8.16, 8.385, 6.45], [6.876, 0.678, 11.205], [7.964, 0.814, 12.402], [10.125, 0.452, 6.399], [8.85, 5.644, 6.939], [1.906, 1.554, 10.395], [0.329, 9.528, 6.489], [2.232, 8.196, 10.101], [4.987, 1.571, 8.365], [10.066, 2.048, 11.608], [2.343, 6.363, 12.064], [9.874, 1.693, 7.37], [0.064, 10.113, 10.844], [5.653, 10.266, 11.744], [2.157, 7.042, 5.591], [6.793, 8.052, 12.481], [5.624, 8.661, 11.535], [1.977, 3.956, 11.268], [9.428, 8.52, 12.734], [5.635, 9.435, 7.781], [4.702, 1.822, 6.772], [6.578, 3.609, 8.667], [3.113, 8.473, 7.644], [1.222, 5.296, 11.662], [0.115, 0.287, 13.342], [1.97, 3.516, 8.678], [2.545, 3.03, 10.104], [10.328, 1.296, 8.855], [8.047, 4.34, 6.475], [5.518, 2.655, 9.479], [7.188, 3.207, 7.197], [5.518, 9.542, 6.168], [3.423, 2.024, 23.721], [10.422, 0.553, 25.114], [8.31, 6.388, 18.18], [6.918, 2.023, 23.726], [5.167, 4.511, 25.491], [5.173, 6.952, 25.542], [5.676, 5.917, 21.565], [5.174, 9.76, 25.487], [6.056, 7.139, 18.857], [10.166, 10.314, 20.188], [8.376, 8.539, 21.845], [3.361, 9.149, 21.324], [8.625, 7.888, 19.421], [0.106, 4.484, 21.399], [10.419, 4.551, 23.534], [10.417, 7.275, 23.729], [10.427, 9.802, 23.53], [7.23, 4.723, 17.56], [1.675, 9.757, 25.485], [4.061, 6.956, 18.657], [3.42, 4.552, 23.535], [3.719, 5.183, 21.337], [10.42, 2.026, 23.728], [6.895, 4.257, 21.334], [10.475, 2.993, 16.97], [3.42, 7.272, 23.731], [8.668, 4.511, 25.49], [8.735, 3.656, 21.922], [6.925, 7.27, 23.723], [9.315, 1.426, 19.702], [1.218, 4.235, 18.455], [4.824, 0.659, 21.637], [1.674, 1.699, 25.537], [3.423, 0.553, 25.112], [3.293, 1.916, 20.99], [8.666, 6.955, 25.549], [5.76, 10.194, 17.294], [10.272, 6.355, 21.164], [4.367, 8.06, 16.693], [3.426, 9.797, 23.531], [6.921, 5.805, 25.118], [8.669, 3.141, 24.016], [4.9, 3.421, 21.753], [9.616, 7.398, 16.764], [0.856, 5.424, 15.93], [2.363, 0.278, 20.87], [6.919, 0.555, 25.117], [8.67, 8.391, 24.014], [7.846, 1.361, 20.972], [1.668, 4.507, 25.49], [8.674, 9.764, 25.482], [8.77, 1.135, 17.749], [6.634, 0.002, 21.654], [1.67, 8.388, 24.014], [4.492, 4.91, 19.308], [1.575, 8.428, 21.867], [5.389, 8.587, 21.877], [5.168, 1.704, 25.544], [5.169, 3.143, 24.016], [5.173, 8.389, 24.015], [1.664, 6.95, 25.543], [6.921, 9.801, 23.533], [10.416, 5.803, 25.119], [6.862, 7.473, 20.69], [10.352, 3.192, 19.76], [1.671, 3.141, 24.014], [3.417, 5.803, 25.121], [2.588, 3.635, 16.912], [8.668, 1.704, 25.543], [6.922, 4.548, 23.535], [10.173, 8.356, 20.797], [5.179, 2.903, 17.248], [3.548, 2.209, 17.736], [4.522, 1.3, 19.145], [6.574, 9.643, 19.829], [9.724, 1.627, 16.403], [2.239, 6.137, 17.941], [3.514, 7.068, 20.596], [7.756, 5.63, 20.159], [0.531, 0.475, 16.186], [2.679, 0.141, 14.353], [9.14, 1.652, 14.725], [6.55, 3.234, 19.558], [1.453, 2.602, 14.502], [5.848, 4.083, 18.291], [1.885, 4.218, 15.326], [10.174, 5.58, 18.332], [0.779, 7.216, 17.29], [1.618, 8.123, 16.169], [7.117, 7.142, 16.336], [3.046, 4.889, 14.499], [8.52, 3.343, 13.188], [5.246, 10.214, 18.778], [4.861, 5.511, 16.835], [1.908, 4.927, 20.271], [5.195, 6.79, 14.323], [1.318, 0.872, 14.603], [3.944, 9.052, 19.187], [2.46, 2.58, 19.151], [0.755, 8.138, 18.764], [5.442, 6.903, 15.966], [1.849, 3.148, 21.944]]}, "structure_after_r2SCAN": {"cell_angstrom": [10.5, 10.5, 31.0], "elements": "Si O O O O Si Si O O O Si O Si O O Si Si O Si Si O O O O O O O Si O O Si O O O O O O O Si O Si Si O O Si O Si O O O O Si O O O O Si O O O Si O O Si O O Si O O Si Si Si O Hf Hf O O O O O O O O Hf O Hf O O O O O Hf O Hf O Hf O O O O O Hf Hf O O Hf Hf O O O O O Hf Hf O O O O Hf Hf O O O O Hf Hf O O O O Hf Hf O O Hf Hf O Hf Hf O O O Hf O V O O V O O O O O O O O V V O Tc O O O O V O O O V O O O Tc O", "tags": "000001011011011100101010101100101100001101100101011011011110000110100100221222121111112221212121122121112212111222111122122112111222222112212211111111111111111111111111111111", "positions_angstrom": [[2.89, 8.423, 6.026], [7.888, 6.806, 6.375], [8.286, 2.009, 7.353], [9.665, 8.575, 5.879], [4.387, 8.602, 5.451], [9.037, 1.839, 12.925], [6.776, 9.222, 8.908], [4.116, 3.253, 10.083], [0.187, 4.943, 12.825], [8.072, 8.752, 8.044], [0.274, 9.331, 12.257], [0.39, 5.933, 10.417], [1.938, 3.24, 7.094], [7.34, 10.474, 9.803], [8.374, 6.093, 13.105], [9.3, 5.856, 10.089], [1.843, 8.073, 8.568], [3.144, 2.26, 6.614], [8.309, 7.486, 12.266], [1.388, 6.0, 6.568], [6.274, 2.128, 10.76], [4.971, 0.527, 5.861], [1.599, 8.463, 12.49], [1.742, 9.541, 5.669], [8.772, 4.612, 10.979], [8.966, 5.626, 8.563], [8.594, 7.19, 10.686], [9.08, 4.729, 12.578], [0.643, 9.047, 8.026], [0.4, 2.81, 6.789], [0.326, 1.073, 10.395], [2.182, 4.626, 6.331], [4.218, 8.053, 11.928], [3.445, 0.492, 16.591], [7.006, 9.18, 5.616], [5.868, 2.868, 6.306], [1.496, 6.551, 8.1], [10.315, 5.756, 6.271], [2.694, 7.713, 11.588], [6.046, 8.246, 9.99], [8.16, 8.385, 6.45], [6.804, 0.68, 11.18], [7.878, 0.842, 12.376], [10.125, 0.452, 6.399], [8.85, 5.644, 6.939], [1.928, 1.461, 10.346], [0.329, 9.528, 6.489], [2.316, 8.147, 10.078], [4.987, 1.571, 8.365], [10.063, 1.914, 11.606], [2.498, 6.154, 11.906], [9.874, 1.693, 7.37], [0.145, 9.995, 10.781], [5.586, 10.247, 11.692], [2.157, 7.042, 5.591], [6.848, 8.116, 12.475], [5.646, 8.636, 11.522], [1.852, 3.797, 11.258], [9.466, 8.52, 12.726], [5.635, 9.435, 7.781], [4.702, 1.822, 6.772], [6.578, 3.609, 8.667], [3.113, 8.473, 7.644], [1.235, 5.215, 11.612], [0.478, 0.096, 13.245], [1.97, 3.516, 8.678], [2.525, 2.963, 10.084], [10.328, 1.296, 8.855], [8.047, 4.34, 6.475], [5.495, 2.674, 9.468], [7.188, 3.207, 7.197], [5.518, 9.542, 6.168], [3.719, 1.433, 23.436], [10.718, -0.037, 24.829], [8.664, 5.886, 17.902], [7.214, 1.433, 23.44], [5.464, 3.92, 25.205], [5.47, 6.362, 25.256], [6.009, 5.353, 21.304], [5.47, 9.17, 25.202], [6.4, 6.626, 18.588], [10.407, 9.804, 19.961], [8.679, 7.959, 21.581], [3.676, 8.624, 21.036], [8.941, 7.348, 19.171], [0.416, 3.94, 21.136], [10.716, 3.961, 23.248], [10.713, 6.684, 23.443], [10.724, 9.212, 23.244], [7.57, 4.227, 17.286], [1.971, 9.167, 25.2], [4.414, 6.469, 18.38], [3.716, 3.962, 23.25], [4.066, 4.669, 21.083], [10.716, 1.436, 23.442], [7.213, 3.676, 21.034], [10.747, 2.7, 16.705], [3.717, 6.682, 23.446], [8.964, 3.92, 25.204], [9.049, 3.066, 21.624], [7.221, 6.68, 23.437], [9.606, 0.948, 19.508], [1.563, 3.786, 18.212], [5.088, 0.072, 21.337], [1.971, 1.109, 25.252], [3.719, -0.037, 24.827], [3.565, 1.374, 20.69], [8.963, 6.365, 25.263], [6.089, 9.707, 17.018], [10.592, 5.814, 20.89], [4.741, 7.552, 16.381], [3.723, 9.207, 23.245], [7.217, 5.214, 24.832], [8.965, 2.55, 23.731], [5.198, 2.86, 21.45], [9.957, 6.969, 16.529], [1.217, 5.091, 15.711], [2.656, -0.272, 20.543], [7.216, -0.035, 24.831], [8.966, 7.8, 23.728], [8.078, 0.858, 20.715], [1.964, 3.917, 25.204], [8.971, 9.173, 25.196], [9.13, 0.764, 17.532], [6.91, -0.545, 21.385], [1.966, 7.798, 23.728], [4.85, 4.397, 19.012], [1.902, 7.875, 21.587], [5.71, 8.025, 21.586], [5.464, 1.114, 25.258], [5.466, 2.553, 23.73], [5.47, 7.798, 23.729], [1.96, 6.359, 25.258], [7.217, 9.21, 23.247], [10.712, 5.213, 24.834], [7.194, 6.908, 20.432], [10.683, 2.702, 19.473], [1.968, 2.551, 23.728], [3.714, 5.212, 24.836], [2.915, 3.182, 16.653], [8.965, 1.113, 25.258], [7.218, 3.958, 23.249], [10.5, 7.823, 20.552], [5.495, 2.401, 16.94], [3.879, 1.728, 17.456], [4.838, 0.82, 18.862], [6.892, 9.149, 19.539], [10.007, 1.332, 16.167], [2.591, 5.682, 17.71], [3.868, 6.549, 20.3], [8.073, 5.062, 19.886], [0.849, 0.256, 15.904], [3.082, -0.008, 14.022], [9.306, 1.452, 14.524], [6.871, 2.686, 19.241], [1.718, 2.419, 14.192], [6.183, 3.58, 18.0], [2.27, 3.9, 15.104], [10.513, 5.111, 18.087], [1.118, 6.783, 17.059], [1.975, 7.748, 16.007], [7.455, 6.601, 16.029], [3.437, 4.579, 14.292], [8.534, 3.368, 13.202], [5.57, 9.725, 18.502], [5.23, 4.998, 16.531], [2.262, 4.408, 20.056], [5.566, 6.252, 13.994], [1.709, 0.682, 14.346], [4.278, 8.549, 18.889], [2.777, 2.084, 18.863], [1.081, 7.641, 18.578], [5.785, 6.382, 15.637], [2.1, 2.537, 21.66]]}, "run_times": ["melt and quench of 2 cells with the learned potential PET-MAD, 64 runs (174 atoms): 2,580 to 5,944 s each on 4 vCPUs (AMD EPYC, Intel Xeon).", "r²SCAN relaxation, 127 runs (174 atoms): 127 to 1,290 s each on 16 vCPUs (AMD EPYC, Intel Xeon).", "HSE06 single point, 4 runs (174 atoms): 1,443 to 2,003 s each on 16 vCPUs (Intel Xeon)."]}